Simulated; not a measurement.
{"formula": "SmOs2B2", "space_group": "Fddd", "property": "Mössbauer parameters", "of": {"nucleus": "189Os"}, "method": {"name": "r²SCAN", "program": "our DFT code", "known_error": "These runs use's own PAW data, which differ from the ground state's."}, "notes": ["The parameters are for atoms at rest. Velocities are for the γ ray of 36.2 keV. The coupling is eQVzz, for the ground level's tabulated quadrupole moment Q of +860 mb (Stone, IAEA, INDC(NDS)-0833, 2021).", "The isomer shift is against a source of ¹⁸⁹Ir, from the density at the nucleus by a straight line that is fitted to the measured shifts of 5 sites. So few sites, none of them in an alloy, make the known error itself unsure, and three of them are complex ions, which we calculated in salts of our own choice. We haven't compared this nucleus's calculated couplings with measured ones. Any hyperfine field from the 4f moments of Sm is left out.", "Spin–orbit coupling is left out, which can move the gradients at and beside Os. In our tests it moved some heavy elements' by next to nothing, and Bi's in Bi₂Se₃ by over half.", "The remaining notes are on the crystal's structure and ground state.", "Sm is calculated as trivalent, with its 4f electrons held in the core, so their moment and levels are left out. Its PAW file is pslibrary's, regenerated with an added f projector that was set by agreement with VASP.", "The ground state's values with spin–orbit coupling are our DFT code's without it, plus the changes that VASP finds in r²SCAN, since our DFT code can't add it with our PAW files that hold 4f electrons in the core."], "structure": {"origin_choice": 2, "cell": {"a": 6.643, "b": 9.031, "c": 9.901}, "sites": [["Sm", "8a", 0.125, 0.125, 0.125], ["Os", "16g", 0.125, 0.125, 0.4874], ["B", "16f", 0.125, 0.4374, 0.125]], "relaxed_in": "r²SCAN", "starting_structure": "a calculated one from the Materials Project"}, "values": {"sites": {"Os": {"isomer_shift_mm_per_s": -0.89, "quadrupole_coupling_mm_per_s": 23.23, "Vzz_1e21_V_per_m2": 32.6, "asymmetry": 0.6, "Vzz_axis": "at 63° to its shortest bond (to B)"}}}, "ground_state": {"method": "r²SCAN", "program": "our DFT code", "energy_above_hull_meV_per_atom": 0, "magnetic_order_without_4f_moments": "none"}, "notes_on_the_results": {"notes": ["By Löwdin's projections in our DFT code, Os's d orbitals hold 6.93 electrons, and dxy + dx²−y² − (dxz + dyz)/2 − dz² is −0.20, with z along the axis of Vzz. These counts move charge from anions to cations, so they compare only between sites with like neighbours, and to about 0.03 electron. A positive imbalance makes Vzz more positive, but uneven p orbitals, which aren't counted, often outweigh it."]}, "run_times": {"this_property": ["Our DFT code, r²SCAN single point with electric field gradients (10 atoms, 2,592 k-points): 67 s on 4 vCPUs (Intel Xeon).", "Our DFT code, r²SCAN single point with electric field gradients on a coarser k-mesh as a check (10 atoms, 1,372 k-points): 41 s on 4 vCPUs (Intel Xeon).", "Our DFT code, r²SCAN single point (10 atoms, 576 k-points): 24 s on 4 vCPUs (AMD EPYC).", "Together these used 8.8 vCPU-minutes."]}}